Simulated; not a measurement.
{"formula": "NaAl2Br8", "space_group": "C2/m", "property": "band gap", "method": {"name": "HSE06, without phonons or spin–orbit coupling", "program": "dft", "known_error": "In our tests HSE06 and r²SCAN disagreed on which magnets are half-metals, as on Co₂MnSi and Co₂FeSi, and we have no test of one spin's gap against measurement."}, "notes": ["HSE06 exaggerates a metal's splitting of the spins, and can make a half-metal of one that really has no such gap, or no moments.", "The calculation keeps the crystal's symmetry, so it could miss a gap that needs orbitals or charges to order, or atoms to pair.", "The remaining notes are on the crystal's structure and ground state.", "Without a U, r²SCAN+rVV10 can turn an insulating oxide or halide with moments into a metal.", "r²SCAN+rVV10 can give a metal moments that are too large, or that the real one lacks, and can choose the wrong order."], "caution": "The crystal's structure or ground state is in some doubt; see the notes after the results.", "values": {"band_gap_eV": 0.0, "sizes_of_the_largest_moments_within_atomic_spheres_μB": {"Br": 0.17}}, "structure": {"cell": {"a": 14.702, "b": 7.252, "c": 6.562, "beta": 93.93}, "sites": [["Na", "2a", 0, 0, 0], ["Al", "4i", 0.1654, 0, 0.6255], ["Br", "4i", 0.1716, 0, 0.2715], ["Br", "4i", 0.3148, 0, 0.7644], ["Br", "8j", 0.0894, 0.2548, 0.734]], "relaxed_in": "r²SCAN+rVV10", "starting_structure": "a calculated one from the Alexandria database"}, "ground_state": {"method": "r²SCAN+rVV10", "program": "dft", "energy_above_hull_meV_per_atom": 76, "band_gap_eV": 0.0, "magnetic_order": "ferromagnetic", "kind_of_order_is_decided_in_this_method": false}, "notes_on_the_results": {"notes": ["It is a half-metal in HSE06: the majority spin has a gap of 5.43 eV, with the Fermi level about 0.3 eV above the gap's lower edge.", "In r²SCAN+rVV10 it isn't a half-metal.", "The remaining notes are on the crystal's structure and ground state.", "The crystal's relaxation moved far from the starting structure.", "The magnetic order is undecided, since the lowest states are too close to rank with confidence.", "The ground state's Fermi level lies about 0.4 eV below a gap of about 4.4 eV, with 1 hole between them for every 11 atoms."]}, "run_times": {"this_property": ["HSE06 single point with band energies (11 atoms, 48 k-points, bands at 8 k-points, spin-polarised): 23 s on 16 vCPUs (AMD EPYC)."]}}